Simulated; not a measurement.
{"material": "amorphous Al₅₀Ta₅₀ oxide", "family": "optical oxide films and glasses", "design": {"base": "Ta", "second": "Al", "second_percent": 50, "third": null, "third_percent": 0, "fourth": null, "fourth_percent": 0}, "nominal_atomic_percent": {"Al": 16.67, "O": 66.67, "Ta": 16.67}, "method": "One cell of this glass, which learned potentials quenched from the melt and DFT then relaxed. One cell's values scatter about the glass's. Springs kept the hot anions from pairing. So fast a quench leaves more disorder than a real glass has, and the composition may really crystallise or unmix. VASP then calculated the cells in r²SCAN+rVV10 at one k-point, without spin. A cell counts as relaxed if no force is over 0.15 eV/Å. A learned potential proposes how the ions follow a strain or a field, and directions in which it slides are pinned. That can leave one cell's modulus a fifth too high. The moduli are Voigt's averages, an upper bound. Neighbours are counted within 1.32 times the cation's usual distance to its three nearest anions, and their means are over the cations. The mean bond length averages each kind of bond's median. The formation energy is from the elements' crystals and molecules, whose runs had their own cutoff and k-meshes, with no correction. The electrons' responses are plain r²SCAN's. The spectrum is of independent electrons on a finer mesh, with the empty bands raised by HSE06's shift. Tauc's line is fitted where α is 30,000 to 200,000 per cm, and no gap is given where it ends well below the cells' lowest transitions. The index is at 633 nm, from ε∞ in a finite field, with that spectrum's dispersion.", "check_against_measurements": {"summary": "Against measurements on dense films and bulk glasses of oxides and oxynitrides, this method's mean error, and its root-mean-square error in a change, were: density 1% low and 5% (45 cases); Young's modulus 18% low and 21% (29 cases); index 1% high and 3% (34 cases); dielectric constant κ 3% low and 37% (76 cases); Tauc gap 13% low and 23% (31 cases, and 1 with no value). Over amorphous materials of all sorts, they were 1% high and 2% for 50 bond lengths, and 1% high and 13% for 53 coordination numbers. No formation energy or thermal conductivity was compared.", "properties": {"density": {"bar": "met", "least_change_taken_as_resolved": "12%"}, "Young's modulus": {"bar": "missed, with an error in a change of 21% (23% among films), against a bar of 11% and 64% for predicting no change", "least_change_taken_as_resolved": "26%"}, "refractive index": {"bar": "missed, with an error in a change of 4.1% among films, against a bar of 3.5% and 19% for predicting no change", "least_change_taken_as_resolved": "7%"}, "dielectric constant κ": {"bar": "missed, with an error in a change of 37% (45% among films), against a bar of 15% and 90% for predicting no change", "least_change_taken_as_resolved": "57%"}, "Tauc gap": {"bar": "missed, with an error in a change of 23%, against a bar of 9% and 39% for predicting no change", "least_change_taken_as_resolved": "26%"}, "mean bond length": {"bar": "missed, with an error in a change of 2.7% among films, against a bar of 2% and 22% for predicting no change", "least_change_taken_as_resolved": "4%"}, "mean coordination number": {"bar": "missed, with an error in a change of 13% (15% among films), against a bar of 10% and 69% for predicting no change", "least_change_taken_as_resolved": "17%"}}}, "atoms_in_the_cell": {"Al": 17, "O": 68, "Ta": 17}, "density_g_per_cm3": 5.719, "youngs_modulus_gpa": 79.296, "mean_coordination": 4.912, "mean_bond_length_angstrom": 1.877, "formation_energy_ev_per_atom": -3.056, "bulk_modulus_gpa": 50.705, "shear_modulus_gpa": 31.991, "failures": [], "structure_from_the_learned_potential": {"cubic_cell_side_angstrom": 11.06, "positions_angstrom": {"Al": [[1.483, 3.938, 8.849], [5.987, 2.792, 8.96], [8.924, 3.991, 2.765], [6.218, 7.522, 3.071], [1.095, 5.949, 4.788], [10.125, 1.938, 10.448], [5.539, 9.36, 6.719], [7.315, 1.961, 0.729], [9.118, 5.033, 10.674], [4.054, 7.838, 9.497], [1.81, 10.575, 2.989], [7.96, 7.8, 6.002], [2.419, 6.471, 7.343], [4.047, 0.603, 5.124], [5.323, 6.581, 5.553], [8.484, 6.721, 1.462], [7.973, 10.756, 10.103]], "O": [[10.305, 2.969, 3.001], [1.512, 4.787, 10.422], [6.865, 7.237, 4.662], [6.3, 10.654, 10.622], [2.862, 10.29, 4.523], [1.579, 7.04, 1.612], [6.132, 2.888, 10.809], [0.833, 6.229, 6.515], [5.497, 3.711, 2.728], [8.979, 6.365, 6.423], [4.77, 1.483, 8.984], [10.725, 6.406, 3.915], [0.312, 1.663, 0.677], [3.017, 7.012, 10.765], [4.588, 6.977, 3.573], [0.605, 8.663, 10.609], [9.349, 5.255, 1.682], [4.272, 4.972, 0.72], [1.938, 7.471, 4.489], [7.713, 3.355, 1.636], [6.824, 0.778, 1.883], [6.757, 6.313, 1.894], [7.275, 9.42, 6.521], [10.654, 0.957, 9.079], [9.371, 8.655, 5.187], [9.997, 3.598, 10.589], [10.961, 6.724, 8.915], [1.567, 4.492, 2.262], [5.038, 9.491, 8.393], [7.866, 4.192, 4.164], [5.414, 4.685, 5.502], [4.293, 2.476, 5.227], [2.241, 2.684, 6.883], [8.209, 7.685, 8.835], [3.082, 9.177, 2.333], [1.573, 1.277, 3.267], [2.056, 4.44, 4.818], [9.131, 0.488, 6.067], [2.936, 7.796, 8.213], [0.66, 0.267, 6.757], [3.787, 9.217, 10.651], [10.348, 9.186, 8.033], [5.969, 4.464, 8.483], [9.356, 6.836, 10.992], [6.36, 6.908, 7.039], [5.873, 9.142, 2.473], [2.595, 0.01, 9.4], [7.011, 1.722, 4.955], [0.385, 9.538, 3.207], [1.715, 10.621, 1.054], [8.186, 10.987, 8.371], [8.529, 1.242, 10.789], [7.298, 5.259, 10.791], [6.925, 2.0, 7.667], [5.565, 7.004, 9.703], [4.592, 0.555, 3.357], [8.781, 8.092, 2.471], [3.644, 6.055, 6.101], [2.629, 2.569, 1.038], [3.352, 0.333, 6.787], [2.745, 4.791, 7.927], [4.586, 8.394, 5.652], [9.097, 9.612, 10.684], [5.527, 10.973, 5.923], [4.092, 0.517, 0.487], [8.72, 5.165, 8.837], [0.009, 3.993, 7.892], [1.847, 2.309, 9.451]], "Ta": [[2.385, 5.46, 0.789], [10.049, 10.943, 7.636], [2.109, 8.577, 0.564], [4.632, 10.81, 9.679], [6.234, 3.36, 4.414], [2.183, 1.134, 0.003], [10.212, 5.65, 7.628], [7.284, 0.592, 6.5], [9.835, 8.206, 9.694], [10.223, 8.196, 3.666], [5.306, 10.833, 1.898], [3.369, 4.048, 6.041], [6.066, 4.548, 1.021], [0.917, 2.683, 2.27], [2.027, 1.039, 7.749], [6.87, 6.139, 8.724], [3.403, 8.418, 4.107]]}}, "structure_relaxed_by_dft": {"cubic_cell_side_angstrom": 11.031, "positions_angstrom": {"Al": [[1.462, 3.945, 8.814], [5.954, 2.818, 8.903], [8.895, 3.987, 2.786], [6.122, 7.479, 3.042], [1.058, 5.815, 4.762], [10.142, 1.92, 10.421], [5.655, 9.067, 6.776], [7.292, 1.94, 0.723], [9.108, 5.001, 10.651], [4.06, 7.855, 9.498], [1.854, 10.62, 2.986], [8.086, 7.827, 5.776], [2.362, 6.476, 7.316], [4.076, 0.526, 5.198], [5.222, 6.582, 5.542], [8.516, 6.695, 1.459], [7.96, 10.746, 10.065]], "O": [[10.274, 2.953, 3.009], [1.537, 4.813, 10.376], [6.786, 7.232, 4.648], [6.289, 10.682, 10.579], [2.804, 10.247, 4.57], [1.52, 7.088, 1.617], [6.142, 2.904, 10.755], [0.791, 6.189, 6.478], [5.46, 3.7, 2.743], [8.811, 6.353, 6.44], [4.717, 1.533, 8.969], [10.618, 6.127, 3.904], [0.352, 1.69, 0.703], [3.012, 7.057, 10.793], [4.48, 6.986, 3.529], [0.61, 8.704, 10.555], [9.31, 5.177, 1.61], [4.284, 5.004, 0.746], [1.661, 7.47, 4.376], [7.673, 3.334, 1.651], [6.779, 0.78, 1.89], [6.787, 6.28, 1.93], [7.373, 9.332, 6.437], [10.663, 0.933, 9.035], [9.566, 8.547, 5.07], [10.024, 3.586, 10.511], [10.925, 6.692, 8.851], [1.528, 4.573, 2.276], [5.058, 9.425, 8.407], [7.814, 4.171, 4.173], [5.336, 4.707, 5.505], [4.3, 2.431, 5.278], [2.229, 2.678, 6.91], [8.152, 7.67, 8.868], [3.166, 9.195, 2.367], [1.635, 1.337, 3.278], [2.014, 4.31, 4.787], [9.095, 0.481, 6.018], [2.938, 7.764, 8.21], [0.662, 0.235, 6.701], [3.787, 9.241, 10.649], [10.286, 9.137, 7.988], [5.945, 4.494, 8.433], [9.403, 6.804, 10.955], [6.064, 7.07, 7.106], [5.962, 9.073, 2.35], [2.583, 0.029, 9.417], [6.933, 1.662, 4.897], [0.496, 9.516, 3.077], [1.778, 10.652, 1.074], [8.148, 10.972, 8.334], [8.537, 1.246, 10.767], [7.288, 5.292, 10.756], [6.861, 2.014, 7.603], [5.553, 6.999, 9.775], [4.6, 0.446, 3.426], [9.027, 8.009, 2.434], [3.484, 6.086, 5.965], [2.658, 2.671, 1.057], [3.334, 0.318, 6.837], [2.731, 4.803, 7.882], [4.508, 8.4, 5.608], [9.052, 9.585, 10.668], [5.523, 10.808, 6.011], [4.118, 0.571, 0.493], [8.679, 5.145, 8.819], [11.015, 3.977, 7.854], [1.839, 2.335, 9.446]], "Ta": [[2.391, 5.485, 0.786], [10.018, 10.905, 7.57], [2.089, 8.631, 0.601], [4.62, 10.805, 9.628], [6.176, 3.339, 4.429], [2.229, 1.211, 0.03], [10.13, 5.621, 7.589], [7.235, 0.568, 6.466], [9.834, 8.2, 9.686], [10.488, 8.022, 3.595], [5.287, 10.762, 1.903], [3.341, 4.024, 6.034], [6.078, 4.537, 1.017], [0.936, 2.742, 2.301], [1.979, 1.027, 7.763], [6.828, 6.192, 8.706], [3.258, 8.379, 4.149]]}}, "run_times": ["melt and quench on the learned potential PET-MAD-S 1.6 (with VASP's single points, to correct its pressure), 5 runs (102 atoms): 3,236 to 5,964 s each on 4 vCPUs (AMD EPYC, Intel Xeon).", "r²SCAN+rVV10 relaxation in VASP, 6 runs (102 atoms): 278 to 3,639 s each on 16 vCPUs (AMD EPYC, Intel Xeon).", "r²SCAN response to a field in VASP, 4 runs (102 atoms): 949 to 2,252 s each on 16 vCPUs (AMD EPYC, Intel Xeon).", "r²SCAN response to a field in VASP (again, by damped steps, as the Born charges had missed their sum rule), 2 runs (102 atoms): 1,532 to 3,707 s each on 16 vCPUs (AMD EPYC, Intel Xeon).", "r²SCAN+rVV10 force constants in VASP, 4 runs (102 atoms): 444 to 762 s each on 16 vCPUs (AMD EPYC, Intel Xeon).", "r²SCAN+rVV10 elastic constants in VASP, 6 runs (102 atoms): 669 to 1,318 s each on 16 vCPUs (AMD EPYC, Intel Xeon).", "HSE06 levels in VASP, 4 runs (102 atoms): 166 to 359 s each on 16 vCPUs (AMD EPYC, Intel Xeon).", "r²SCAN optical spectrum in VASP, 4 runs (102 atoms): 532 to 1,013 s each on 16 vCPUs (AMD EPYC, Intel Xeon).", "melt and quench on the learned potential PET-MAD-S 1.6 (102 atoms): 5,480 s on 4 vCPUs (Intel Xeon)."]}